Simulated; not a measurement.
{"property": "binding of a point defect to a dislocation", "host": "Si", "host_structure": "diamond-cubic", "dislocation": "Frank partial of vacancy type", "burgers_vector": "1/3⟨111⟩, 3.14 Å long", "line": "⟨110⟩", "fault_plane": "{111}", "form": "5/7 ring, with every atom fourfold (rings as seen along the line), which in r²SCAN lies 0.07 eV/Å above the lowest form found", "defect": "interstitial O", "series": ["Interstitials at the Frank partial of vacancy type in Si, by defect", "Interstitial O at the dislocations of Si, by dislocation", "Interstitial O at the Frank partial of vacancy type in diamond-cubic elements, by host"], "definition": "The defect's energy in the perfect crystal less that at its best place found at the core, each over the same cell without it, so that a positive value means attraction. The defect is defined by the atoms added and removed, and may take any shape. The main value has the Fermi level at the middle of each method's own gap, and on each side the charge that HSE06 makes stable there, among those found. The cores' own bands keep their filling.", "cell": "A periodic cell of 616 atoms, 15.4 Å long along the line, has two straight dislocations of opposite sign, joined by a ribbon of intrinsic stacking fault. Each lies 16 Å from the nearest other, and the cell was strained to cancel its mean stress, except along the line. One dislocation takes the defect.", "method": "Plane-wave PAW DFT in our DFT code, at 0 K, with no vibrations or spin–orbit coupling. Every run has a cutoff of 330 eV (the middle of its fade, and below the program's default for many elements) and Gaussian smearing of 0.01 eV. r²SCAN relaxed the structures, at its own lattice. The values in HSE06 and a dielectric-dependent r²SCAN hybrid (8.5% exact exchange, which is 1/ε∞ in r²SCAN) are single points on those. Each supercell's energy follows our DFT code's search for lower electronic states, magnetic ones included. The reference is a perfect supercell of 576 atoms with the same length along the line. Forces are under 0.02 eV/Å, at the k-point (¼, ¼, ¼). Charged cells have Kumagai and Oba's correction, with r²SCAN's static permittivity (a mean of 11.7), and the two cells are aligned by the potential at the atoms farthest from the cores. A charge counts only where our own test finds its carriers bound to the defect, and not spread through the cell or along a core. A carrier that only a hybrid's own relaxation would trap is missed.", "search": "At the core the learned potential PET-MAD made 96 relaxations, from unlike hollows and other places and from random leaps. At each charge of the main search another learned potential relaxed 76 starts. In 32 more in all, the interstitial had changed places with a near atom. DFT relaxed 4 structures: the lowest of those. The perfect crystal was searched likewise, with 1 in DFT.", "known_errors": "This kind of calculation missed its small check against measurements. In Si, r²SCAN binds neutral O 44% and neutral B 90% more strongly than measured, and neutral Au 53% more weakly, though measurements average over sites. A weaker check of sites, mostly against images of nitride alloys, passed with 9 of 10: in eight cases in GaN, AlN and diamond (four from one experiment) r²SCAN puts the solute on the observed side of the core, as its size alone would, and in GaN it picks the dislocation that gathers more Al, but not the one that gathers more Mg. Binding energies in other hosts, and the charge levels, are unchecked. In 15 repeats, a cell with 1.8 times the atoms changed r²SCAN's binding by 0.025 eV (3%) on average, and by up to 0.08 eV (20%) for a charged dopant in GaAs. In 5, a longer line changed it by 0.016 eV (1%) on average. In 29 random cases, two searches from different seeds, one twice as wide and neither with exchanges of atoms, gave main values within 0.05 eV in 25. For a vacancy and an interstitial in SiC they differed by 0.6 and 0.7 eV (19 and 66%). In 6 cases the energy at some charge differed by over 0.1 eV, so the other charges and the levels are less sure. On 67 bindings in 14 semiconductors, r²SCAN in VASP differed by 0.024 eV (2%) on average, and at most by 0.18 eV (43%), for Cu in InP. That leaves out five in which VASP ended in another spin state, and those in which it gave no value. In 58 tests of r²SCAN, PBEsol and RPBE on small cells, these settings gave forces within 0.5% of those at 600 eV with the default cores.", "charge": {"at_the_core": 0, "in_the_perfect_crystal": 0}, "binding_energy_eV": {"r²SCAN": 1.42, "HSE06": 1.43, "dielectric-dependent r²SCAN hybrid": 1.45}, "agreement": "All find attraction. They span 0.03 eV, or 2% of their mean size.", "charge_levels": {"about": "Transitions between the charges that count, in eV above the perfect crystal's valence edge, so with no shallow, hydrogen-like ones. HSE06 has only the charges that r²SCAN makes stable in or near its gap, at the core or in the crystal. The core's are given only within the window in which the clean core stays neutral, as judged by the clean array's bands and by opening a bond to trap two carriers.", "r²SCAN": {"crystal's_gap": 0.77, "in_the_perfect_crystal": "none found", "window": [0.15, 0.54], "at_the_core": "none found", "binding_eV_with_the_Fermi_level_at_the_window's_ends": [1.42, 1.42]}, "HSE06": {"crystal's_gap": 1.15, "in_the_perfect_crystal": "none found", "window": [0.17, 0.92], "at_the_core": "none found", "binding_eV_with_the_Fermi_level_at_the_window's_ends": [1.43, 1.43]}}, "by_place": {"about": "r²SCAN's binding at each unlike place that it relaxed, with the charge 0 there and in the perfect crystal.", "columns": ["x from the core's middle (Å)", "y", "the clean site's volume (% over the crystal's)", "nearest atoms", "binding (eV)"], "rows": [[2.4, 1.4, 4.2, "2 Si at 1.65 Å", 1.42], [1.4, -2.1, 3.3, "2 Si at 1.64–1.65 Å", 1.1], [2.1, -0.1, 4.6, "2 Si at 1.64 Å", 1.01], [-0.1, 0.9, -2.3, "2 Si at 1.66 Å", 0.98]]}, "structures_in_r²SCAN": {"about": "Of the main states. Atoms are given in Å from the guest, with z along the line, and at the core y normal to {111}. The crystal's nearest neighbours are 2.36 Å apart. An interstitial's clean site is the six nearest atoms of the clean cell. A Löwdin charge depends on its basis, and suits only a comparison of the two places.", "clean_core": {"period_ang": 3.85, "in_7.70_ang_of_line": {"rings_of_3_4_5_or_7_atoms": {"5": 4, "7": 6}, "atoms_without_their_four_usual_neighbours": {}}, "shortest_and_longest_bonds_ang": {"Si–Si": [2.26, 2.56]}, "least_and_greatest_bond_angle_deg": [85, 134]}, "at_the_core": {"ang_from_the_core's_middle": 2.8, "side": "away from the extra half-plane (stretched)", "clean_site's_Voronoi_volume_percent_over_the_crystal's": 4.2, "electron's_potential_energy_at_the_clean_site_over_the_far_atoms'_eV": -0.24, "nearest_atoms": "2 Si at 1.65 Å", "host_atoms_that_moved_over_0.3_bonds": 0, "Lowdin_charge_e": -0.79, "moment_added_to_the_cell_muB": 0.0, "atoms": ["O 0.00 0.00 0.00", "Si 0.22 1.63 0.11", "Si 0.31 -1.61 -0.20", "Si -0.72 -2.45 1.71", "Si -0.81 2.49 -1.82", "Si -2.70 -1.52 0.75", "Si 2.52 2.11 0.10", "Si -0.80 2.48 2.11", "Si 2.60 -2.12 -0.08", "Si -0.72 -2.43 -2.22", "Si -3.26 -0.24 -1.23", "Si 0.32 -1.29 3.63", "Si 0.20 1.29 -3.73", "Si -3.08 2.06 -1.54", "Si 0.20 1.29 3.93", "Si -3.27 -0.24 2.60", "Si 3.62 1.20 -1.84", "Si 0.31 -1.28 -4.03"]}, "in_the_perfect_crystal": {"nearest_atoms": "2 Si at 1.61 Å", "host_atoms_that_moved_over_0.3_bonds": 0, "Lowdin_charge_e": -0.81, "moment_added_to_the_cell_muB": 0.0, "relaxation_volume_from_the_cell's_pressure_ang3": 12.3, "atoms": ["O 0.00 0.00 0.00", "Si 0.61 -0.45 -1.42", "Si -0.90 0.61 1.19", "Si 0.36 -0.28 2.93", "Si 2.75 0.46 -1.22", "Si 0.46 -2.77 -1.21", "Si -0.77 2.93 0.92", "Si -3.03 -0.28 0.92", "Si -0.70 0.47 -3.10", "Si 2.59 0.49 2.74", "Si 3.71 -0.31 0.80", "Si 0.38 -2.63 2.74", "Si 1.51 -3.43 0.80", "Si 1.49 3.60 0.84", "Si 2.61 2.82 -1.10", "Si -2.92 -2.64 0.84", "Si -1.81 -3.43 -1.10", "Si -0.70 2.83 -3.00", "Si -1.83 3.62 -1.07", "Si -2.92 -0.31 -3.00", "Si -4.04 0.49 -1.07"]}}, "run_times": ["r²SCAN relaxation of the host alone in the dipole's cell, with a search for lower electronic states, in our DFT code (616 atoms): 462 s on 32 vCPUs (AMD EPYC).", "a search of a defect's sites and shapes, with the learned potential PET-MAD, 2 runs (576 to 616 atoms): 320 to 428 s each on 16 vCPUs (AMD EPYC).", "r²SCAN relaxation of the defect in the dipole's cell, with a search for lower electronic states, in our DFT code, 4 runs (617 atoms): 30 to 32 s each on one H100.", "relaxations with a learned potential, and not DFT, 8 runs (577 to 617 atoms): 4 to 15 s each on one shared H100.", "HSE06 single point of the defect in the dipole's cell, with a search for lower electronic states, in our DFT code (617 atoms): 58 s on one H100.", "HSE06 single point of the host alone in the dipole's cell, with a search for lower electronic states, in our DFT code (616 atoms): 51 s on one H200.", "r²SCAN relaxation of carriers that the clean core traps, in the dipole's cell, with a search for lower electronic states, in our DFT code, 2 runs (616 atoms): 401 to 707 s each on 32 vCPUs (AMD EPYC).", "dielectric-dependent r²SCAN hybrid single point of the defect in the dipole's cell, with a search for lower electronic states, in our DFT code (617 atoms): 75 s on one H100.", "dielectric-dependent r²SCAN hybrid single point of the host alone in the dipole's cell, with a search for lower electronic states, in our DFT code (616 atoms): 67 s on one H200.", "r²SCAN relaxation of the host alone in the perfect supercell, with a search for lower electronic states, in our DFT code (576 atoms): 321 s on 32 vCPUs (AMD EPYC).", "r²SCAN relaxation of the defect in the perfect supercell, with a search for lower electronic states, in our DFT code (577 atoms): 422 s on 32 vCPUs (AMD EPYC).", "HSE06 single point of the defect in the perfect supercell, with a search for lower electronic states, in our DFT code (577 atoms): 52 s on one H200.", "HSE06 single point of the host alone in the perfect supercell, with a search for lower electronic states, in our DFT code (576 atoms): 47 s on one H100.", "dielectric-dependent r²SCAN hybrid single point of the defect in the perfect supercell, with a search for lower electronic states, in our DFT code (577 atoms): 75 s on one H200.", "dielectric-dependent r²SCAN hybrid single point of the host alone in the perfect supercell, with a search for lower electronic states, in our DFT code (576 atoms): 56 s on one H200."]}